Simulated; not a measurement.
{"material": "amorphous SiO₂/largely crystalline HfO₂ with an oxide layer of 75% Ti and 25% Ga", "family": "dipole layers between amorphous silica and largely crystalline hafnia", "design": {"dopant": "Ga", "codopant": "Ti", "share": 75}, "added_cations_1e14_per_cm2": {"Ga": 1.81, "Ti": 5.44}, "method": "Learned potentials made this structure. NEP89 quenched the two films, and PET-MAD relaxed them, and then, with every mass set to 25 u, melted the middle of the stack at 5000 K, held it at 3200 K for 4.5 ps, cooled it to 1400 K in 9 ps and then to 100 K, and relaxed it. r²SCAN at 500 eV (PAW, Γ point, dipole correction) then relaxed it for up to 12 steps, towards 0.12 eV/Å. Atoms tagged 0 stayed where the potentials put them, and those tagged 2 moved as one body. The undoped stacks' and crystalline oxides' values were calculated beforehand in the DFT code, with the same PAW files. A threshold shift is the vacuum step of a blank, which is the same stack with a layer of HfO₂, less this stack's.", "check_against_measurements": "This method missed its check: for six elements, differences between mean shifts were 0.32 V off, where 0.25 was allowed and predicting no change gives 0.44. That supports a large change's direction, and not its size. The other quantities are unchecked. No measured shift was compared for Ga. Measured with Ti alone, in other stacks: about +0.25 V for 1 nm of its oxide (Maeng et al., Applied Physics Letters 96, 082905, 2010).", "limits": "There is no silicon channel, gate metal or fixed charge, and the layer was put at the interface by hand. The potentials have no explicit long-range electrostatics. PET-MAD's energies favour large dipoles more than r²SCAN's do, so it probably exaggerates differences between layers. The slab's free faces can set its gap. The melt's height is fixed by an assumed volume for each oxide, which the added thickness mostly repeats.", "note": "This is one small glass. Its step scatters from glass to glass by 0.6 to 1.2 V, depending on the layer, so only the mean of many is a prediction. A state's shares are as the DFT code divides it among the atoms, and another division would give other shares.", "zero_of_the_shifts": "The blank only adds HfO₂ to HfO₂, which should shift nothing, yet its vacuum step lies 0.26 ± 0.05 V from that of the stack with no layer, for an unknown cause. So the zero of these shifts is unsure by about that much, and those from the blank were mostly more negative than the measured ones.", "threshold_shift_of_all_cells_V": {"mean": 0.003, "standard_error": 0.065, "cells": 126, "mean_from_the_stack_with_no_layer": 0.259}, "r2SCAN": {"vacuum_step_hafnia_less_silica_eV": -1.922, "slab_gap_eV": 2.885, "highest_filled_state_shares": {"O": 0.96, "Si": 0.0, "Hf": 0.03, "Ti": 0.01, "Ga": 0.0}, "lowest_empty_state_shares": {"O": 0.2, "Si": 0.0, "Hf": 0.03, "Ti": 0.76, "Ga": 0.01}, "threshold_shift_V": 0.777, "largest_force_left_eV_per_angstrom": 0.054, "dopants": {"Ga": {"effective_coordination_number": 4.51, "oxygen_bond_angstrom": 1.904, "share_of_its_oxygens_on_Si": 0.3, "share_of_its_oxygens_on_Hf": 0.7}, "Ti": {"effective_coordination_number": 4.6, "oxygen_bond_angstrom": 1.894, "share_of_its_oxygens_on_Si": 0.31, "share_of_its_oxygens_on_Hf": 0.69}}, "Si_O_Si_bridges": 41, "oxygens_on_one_Si": 14, "O_O_bonds": 0}, "structure_from_the_learned_potentials": {"cell_angstrom": [10.5, 10.5, 29.0], "elements": "O O O O O O O O O Si O O Si Si O Si Si Si O O O O O O O Si O O O O O Si O O O O O O O O O O Si Si Si O Si O O O Si O O O Si Si O O Si Si Si O Si O Si Si O O Si O Si Si O Hf O O Hf Hf Hf O O Hf Hf O O O O Hf O O O O Hf Hf Hf Hf Hf O O O O Hf Hf O O O Hf O Hf O O O Hf Hf O O Hf O O Hf O Hf O O O Hf Hf O O O O O O Hf O O O O O O O O O O Ti Ga O Ti O O O Ti O O Ga O O Ti O O Ti O O O Ti O O", "tags": "01101110110101000101001000100111001000011100110111111101000100000100111121112212122111121122111111222112222212221121222222121221111122122212111111111111111111111111111", "positions_angstrom": [[2.528, 2.356, 7.884], [2.93, 8.215, 11.11], [9.488, 0.602, 10.541], [9.384, 2.866, 5.611], [4.786, 4.221, 13.086], [9.573, 6.072, 12.403], [7.231, 0.578, 15.263], [5.701, 1.542, 8.269], [5.109, 2.31, 10.922], [1.775, 7.989, 9.997], [9.777, 0.232, 5.881], [0.823, 6.819, 10.585], [1.121, 2.605, 8.658], [0.462, 0.89, 14.143], [4.651, 5.591, 5.341], [5.046, 5.304, 8.496], [5.757, 1.38, 6.656], [9.895, 9.683, 9.899], [10.267, 6.33, 7.697], [8.717, 2.819, 11.988], [6.161, 8.542, 7.999], [0.676, 4.146, 8.501], [5.0, 9.568, 12.265], [8.3, 8.687, 6.329], [2.06, 7.514, 8.482], [2.782, 2.344, 6.265], [4.868, 1.636, 13.316], [6.246, 7.569, 5.556], [6.214, 5.723, 7.464], [2.908, 0.365, 11.3], [9.344, 8.471, 10.885], [10.235, 7.331, 11.67], [2.756, 3.814, 5.577], [6.211, 10.37, 6.182], [7.513, 2.243, 9.858], [10.495, 1.789, 7.816], [9.468, 9.701, 8.335], [2.093, 6.323, 6.172], [4.251, 1.66, 6.043], [4.521, 9.42, 9.671], [1.244, 2.131, 10.176], [6.65, 8.411, 10.68], [6.706, 8.83, 6.502], [8.045, 3.649, 6.198], [3.832, 9.575, 11.138], [4.892, 7.05, 14.104], [3.29, 5.213, 6.16], [7.327, 8.869, 13.351], [0.998, 9.424, 9.895], [4.952, 6.67, 9.433], [4.467, 2.859, 12.334], [5.634, 4.057, 9.277], [7.256, 0.402, 11.754], [7.075, 5.32, 12.374], [1.117, 7.121, 7.211], [8.264, 1.514, 11.104], [1.428, 1.684, 5.616], [7.371, 4.934, 5.369], [9.78, 4.975, 8.463], [1.966, 1.652, 11.533], [6.162, 5.963, 5.858], [6.855, 2.518, 6.221], [9.676, 9.382, 6.765], [8.59, 4.231, 7.638], [10.389, 1.69, 6.185], [5.587, 8.195, 9.447], [3.717, 4.89, 7.69], [0.492, 8.458, 6.519], [4.096, 7.884, 15.219], [9.066, 5.114, 9.929], [5.95, 2.504, 9.559], [6.626, 9.406, 12.0], [3.493, 8.985, 23.659], [2.577, 0.045, 16.61], [10.364, 5.235, 20.006], [7.745, 8.087, 18.817], [1.744, 2.585, 23.228], [1.744, 7.834, 23.226], [1.619, 4.521, 19.161], [6.995, 6.544, 23.595], [4.606, 4.449, 17.435], [3.493, 5.17, 22.128], [5.244, 7.833, 23.227], [7.344, 7.822, 16.027], [9.796, 7.77, 15.234], [6.006, 2.469, 16.18], [6.351, 6.076, 18.337], [10.497, 10.42, 22.128], [8.766, 10.141, 17.057], [0.136, 2.155, 15.06], [10.491, 3.735, 23.652], [5.242, 9.3, 21.839], [5.164, 10.099, 19.374], [5.228, 0.925, 15.006], [4.27, 6.206, 18.531], [8.257, 9.363, 15.072], [6.786, 4.271, 17.385], [0.427, 2.738, 19.71], [10.494, 6.546, 23.595], [3.495, 1.295, 23.601], [1.744, 4.049, 21.837], [8.871, 9.764, 19.03], [1.87, 1.197, 19.356], [8.746, 9.304, 21.835], [1.746, 1.322, 21.647], [8.747, 6.575, 21.641], [8.744, 2.583, 23.221], [10.495, 8.987, 23.652], [8.992, 2.821, 19.916], [6.991, 3.734, 23.648], [5.24, 1.321, 21.641], [6.995, 1.294, 23.592], [8.723, 6.378, 19.286], [1.579, 8.306, 19.554], [5.244, 6.572, 21.643], [2.168, 6.585, 18.666], [5.242, 2.584, 23.222], [8.743, 4.052, 21.834], [8.749, 1.324, 21.639], [10.493, 5.169, 22.126], [1.746, 6.571, 21.643], [6.994, 10.417, 22.126], [0.215, 10.336, 19.955], [3.494, 3.736, 23.654], [10.15, 7.919, 19.303], [6.993, 5.169, 22.126], [3.494, 10.418, 22.132], [2.022, 9.127, 17.887], [1.22, 1.113, 17.509], [8.781, 5.771, 17.359], [3.522, 5.106, 20.017], [3.178, 10.086, 20.13], [1.747, 9.298, 21.835], [8.745, 7.836, 23.223], [7.832, 4.411, 19.444], [3.494, 6.544, 23.598], [10.494, 1.294, 23.598], [5.241, 4.05, 21.832], [7.052, 10.234, 20.093], [6.994, 8.985, 23.652], [2.907, 2.906, 18.895], [1.634, 10.386, 14.786], [6.937, 5.228, 15.415], [4.543, 7.306, 16.692], [0.821, 8.54, 14.484], [6.311, 7.902, 17.557], [6.072, 2.465, 18.474], [8.58, 6.216, 15.64], [8.472, 1.326, 18.818], [4.343, 9.559, 15.375], [0.634, 8.105, 12.811], [7.36, 1.22, 17.159], [9.877, 10.172, 14.136], [0.865, 4.203, 17.342], [5.844, 5.513, 13.769], [8.496, 3.05, 16.968], [2.86, 2.87, 12.076], [10.151, 3.536, 16.175], [4.935, 8.189, 19.0], [6.187, 10.31, 17.59], [8.549, 4.707, 11.664], [0.854, 1.293, 12.648], [3.632, 1.749, 15.986], [9.708, 4.888, 15.058], [4.396, 2.556, 17.617], [3.847, 0.742, 18.207], [2.442, 7.857, 15.054]]}, "structure_after_r2SCAN": {"cell_angstrom": [10.5, 10.5, 29.0], "elements": "O O O O O O O O O Si O O Si Si O Si Si Si O O O O O O O Si O O O O O Si O O O O O O O O O O Si Si Si O Si O O O Si O O O Si Si O O Si Si Si O Si O Si Si O O Si O Si Si O Hf O O Hf Hf Hf O O Hf Hf O O O O Hf O O O O Hf Hf Hf Hf Hf O O O O Hf Hf O O O Hf O Hf O O O Hf Hf O O Hf O O Hf O Hf O O O Hf Hf O O O O O O Hf O O O O O O O O O O Ti Ga O Ti O O O Ti O O Ga O O Ti O O Ti O O O Ti O O", "tags": "01101110110101000101001000100111001000011100110111111101000100000100111121112212122111121122111111222112222212221121222222121221111122122212111111111111111111111111111", "positions_angstrom": [[2.528, 2.356, 7.884], [2.896, 8.11, 11.112], [9.331, 0.464, 10.538], [9.384, 2.866, 5.611], [4.545, 4.247, 12.732], [9.524, 5.908, 12.37], [7.046, 0.128, 15.174], [5.701, 1.542, 8.269], [4.737, 2.234, 10.756], [1.728, 7.9, 10.009], [9.777, 0.232, 5.881], [0.784, 6.68, 10.504], [1.121, 2.605, 8.658], [0.274, 0.522, 14.042], [4.651, 5.591, 5.341], [5.046, 5.304, 8.496], [5.757, 1.38, 6.656], [9.815, 9.567, 9.903], [10.267, 6.33, 7.697], [8.77, 2.656, 12.043], [6.161, 8.542, 7.999], [0.676, 4.146, 8.501], [4.928, 9.53, 12.292], [8.3, 8.687, 6.329], [2.06, 7.514, 8.482], [2.782, 2.344, 6.265], [4.942, 1.717, 13.239], [6.246, 7.569, 5.556], [6.214, 5.723, 7.464], [2.805, 0.244, 11.322], [9.248, 8.286, 10.791], [10.145, 7.138, 11.56], [2.756, 3.814, 5.577], [6.211, 10.37, 6.182], [7.32, 2.22, 10.08], [10.495, 1.789, 7.816], [9.468, 9.701, 8.335], [2.093, 6.323, 6.172], [4.251, 1.66, 6.043], [4.458, 9.394, 9.676], [1.191, 2.065, 10.168], [6.582, 8.38, 10.638], [6.706, 8.83, 6.502], [8.045, 3.649, 6.198], [3.761, 9.491, 11.139], [4.77, 6.808, 13.904], [3.29, 5.213, 6.16], [7.21, 8.56, 13.25], [0.918, 9.322, 9.975], [4.896, 6.669, 9.407], [4.254, 2.777, 12.231], [5.629, 4.065, 9.304], [7.188, 0.294, 11.886], [7.063, 5.071, 12.358], [1.117, 7.121, 7.211], [8.175, 1.398, 11.187], [1.428, 1.684, 5.616], [7.371, 4.934, 5.369], [9.78, 4.975, 8.463], [1.794, 1.477, 11.542], [6.162, 5.963, 5.858], [6.855, 2.518, 6.221], [9.676, 9.382, 6.765], [8.59, 4.231, 7.638], [10.389, 1.69, 6.185], [5.528, 8.181, 9.409], [3.717, 4.89, 7.69], [0.492, 8.458, 6.519], [3.944, 7.551, 15.043], [9.071, 5.049, 9.931], [5.81, 2.487, 9.577], [6.552, 9.286, 11.99], [3.257, 8.32, 23.434], [2.475, -0.483, 16.409], [10.07, 4.56, 19.757], [7.532, 7.558, 18.595], [1.508, 1.919, 23.003], [1.508, 7.168, 23.001], [1.419, 3.991, 18.979], [6.76, 5.879, 23.37], [4.401, 3.943, 17.278], [3.257, 4.504, 21.903], [5.008, 7.167, 23.002], [7.162, 7.348, 15.843], [9.636, 7.329, 15.081], [5.89, 2.018, 16.066], [6.094, 5.616, 18.087], [10.261, 9.754, 21.902], [8.575, 9.617, 16.945], [-0.136, 1.739, 14.987], [10.256, 3.069, 23.427], [5.006, 8.634, 21.614], [4.916, 9.578, 19.226], [5.112, 0.596, 14.736], [4.039, 5.725, 18.344], [8.112, 8.928, 14.998], [6.556, 3.828, 17.21], [0.192, 2.153, 19.46], [10.259, 5.88, 23.37], [3.259, 0.629, 23.376], [1.508, 3.383, 21.612], [8.647, 9.211, 18.898], [1.622, 0.652, 19.12], [8.51, 8.638, 21.61], [1.51, 0.657, 21.422], [8.511, 5.909, 21.415], [8.508, 1.917, 22.996], [10.259, 8.321, 23.427], [8.749, 2.407, 19.526], [6.755, 3.068, 23.423], [5.004, 0.655, 21.416], [6.759, 0.628, 23.366], [8.471, 5.872, 19.15], [1.361, 7.81, 19.326], [5.008, 5.906, 21.418], [1.949, 6.063, 18.474], [5.006, 1.918, 22.997], [8.507, 3.386, 21.608], [8.513, 0.658, 21.414], [10.257, 4.503, 21.901], [1.51, 5.905, 21.418], [6.758, 9.752, 21.901], [0.03, 9.73, 19.725], [3.258, 3.07, 23.429], [9.933, 7.337, 19.182], [6.757, 4.503, 21.901], [3.258, 9.752, 21.907], [1.779, 8.613, 17.643], [1.076, 0.595, 17.26], [8.564, 5.279, 17.205], [3.311, 4.558, 19.801], [2.914, 9.481, 19.904], [1.511, 8.632, 21.61], [8.509, 7.17, 22.998], [7.446, 3.998, 19.381], [3.258, 5.878, 23.373], [10.258, 0.628, 23.373], [5.005, 3.384, 21.607], [6.806, 9.6, 19.897], [6.758, 8.319, 23.426], [2.678, 2.374, 18.703], [1.498, 10.055, 14.608], [6.726, 4.786, 15.281], [4.351, 6.9, 16.492], [0.645, 8.196, 14.386], [6.082, 7.446, 17.354], [5.859, 1.904, 18.343], [8.394, 5.781, 15.5], [8.188, 0.737, 18.717], [4.215, 9.203, 15.188], [0.561, 7.928, 12.683], [7.092, 0.678, 17.094], [9.713, 9.788, 14.078], [0.736, 3.769, 17.126], [5.718, 5.271, 13.618], [8.391, 2.649, 17.167], [2.634, 2.634, 12.268], [9.93, 3.128, 16.089], [4.691, 7.678, 18.836], [5.973, 9.73, 17.433], [8.543, 4.507, 11.634], [0.63, 0.99, 12.555], [3.523, 1.281, 15.814], [9.463, 4.409, 14.908], [4.194, 2.054, 17.462], [3.646, 0.223, 18.037], [2.286, 7.548, 14.94]]}, "run_times": ["melt and quench of 2 cells with the learned potential PET-MAD, 64 runs (167 atoms): 2,525 to 5,817 s each on 4 vCPUs (AMD EPYC, Intel Xeon).", "r²SCAN relaxation, 128 runs (167 atoms): 104 to 1,191 s each on 16 vCPUs (AMD EPYC, Intel Xeon).", "HSE06 single point, 4 runs (167 atoms): 773 to 1,158 s each on 16 vCPUs (Intel Xeon)."]}